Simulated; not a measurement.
{"formula": "NaLiAlF5", "space_group": "C2/c", "property": "refractive index and optical absorption", "method": {"name": "r²SCAN by independent particles, moved to HSE06's gap, without excitons, local fields, phonons or spin–orbit coupling", "program": "dft", "known_error": "In our tests on 54 crystals with direct gaps over 1.2 eV, it missed the refractive index measured below the gap by 3% on average, while Abbe numbers were about a quarter too high, and absorption near the edge was often only half the measured."}, "notes": ["The onsets rest on HSE06's gap, which is too narrow in such halides, and leave out excitons, which lower a real edge and so take back part of that error. In our tests on five, that gap lay from 1.5 eV under the measured edge of absorption to 0.3 above it.", "The remaining notes are on the crystal's structure and ground state.", "The gap of a halide in r²SCAN is typically 25 to 35% too narrow, by our tests."], "structure": {"cell": {"a": 6.389, "b": 8.794, "c": 7.05, "beta": 113.45}, "sites": [["Na", "4e", 0, 0.3339, 0.25], ["Li", "4e", 0, 0.6872, 0.25], ["Al", "4a", 0, 0, 0], ["F", "4e", 0, 0.0604, 0.25], ["F", "8f", 0.096, 0.1888, 0.593], ["F", "8f", 0.209, 0.4451, 0.9197]], "relaxed_in": "r²SCAN", "starting_structure": "a calculated one from the Alexandria database"}, "values": {"refractive_index_at_long_wavelengths": 1.33, "electronic_permittivity": 1.78, "refractive_index_at_589_nm": 1.34, "birefringence_at_long_wavelengths": 0.003, "birefringence_at_589_nm": 0.003, "abbe_number": 130, "onset_of_direct_absorption_at_1_per_μm_eV": 9.85, "onset_above_band_gap_eV": 0.43, "onset_of_direct_absorption_at_10_per_μm_eV": 10.3, "direct_absorption_at_589_nm_per_μm": 0, "efficiency_of_an_ideal_solar_cell_0.5_μm_thick_by_direct_absorption_percent": 0.0}, "ground_state": {"method": "r²SCAN", "program": "dft", "energy_above_hull_meV_per_atom": 10, "magnetic_order": "none"}, "notes_on_the_results": {"notes": ["Every transition is moved up by 1.39 eV, which makes the least direct gap 9.43 eV, as in HSE06. That is also its band gap.", "The transition across r²SCAN's least direct gap, at Γ, is forbidden or nearly so: its Kane energy 2|p|²/m is under 0.01 eV. The first transition at that point whose mean Kane energy is 1 eV or more lies 0.36 eV higher.", "Direct absorption that is under 1 per μm, but can still matter in a thick piece, begins at the least direct gap of 9.43 eV.", "Some polarisation reaches 1 per μm at 9.80 eV, and at 9.90 eV all of them do, a spread of 0.10 eV. The first polarisation lies at 8° from c and the last nearly perpendicular to the bc plane, 73° apart."]}, "run_times": {"this_property": ["HSE06 single point with band energies (16 atoms, 30 k-points, bands at 4 k-points): 9 s on 16 vCPUs (Intel Xeon).", "r²SCAN single point with independent-particle optics (16 atoms, 100 k-points, 101 bands, k·p interpolation between the k-points): 31 s on 4 vCPUs (AMD EPYC).", "r²SCAN single point with independent-particle optics (16 atoms, 100 k-points, 1 k-point for the optics, 35 empty bands): 8 s on 4 vCPUs (AMD EPYC).", "Together these used 5.0 vCPU-minutes."]}}